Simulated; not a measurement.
{"formula": "BiCuO2", "space_group": "R-3m", "property": "orbital make-up of the electronic states", "method": {"name": "r²SCAN, with Löwdin's projections of the states", "program": "our DFT code", "known_error": "In our tests on 61 crystals, our DFT code and VASP agreed within 0.05 eV on a centre and 1 point on a share nine times in ten, but another choice of orbitals often changes a share by 10 to 60% of itself, and typically moves a centre by 0.1 eV, or by 0.3 for an early metal's d and 0.7 for a metal's p."}, "notes": ["Our DFT code projects the states on free atoms' orbitals, made orthogonal by Löwdin's method, and our own script averages over energy, so counts and shares are approximate.", "A shell's centre is the mean energy of the middle 80% of its filled states, over all its element's atoms, and its marks are the means around their 10% and 90% points. Its count includes its share of the bonds, so a formally empty shell has one too.", "What a shell has below the lowest energy that is counted, as in the 2s bands of N, O and F, is left out, so its count can be short.", "Energies are from the valence-band top, and states are counted down to −12 eV, or −17 for Bi 6s. A shell may have gaps between its marks, so its centre is a mean and needn't be a level. Weight in a distant band can pull a mark far out, and the centre too.", "The shares of the highest filled and the lowest empty state are means over any states that are degenerate with them. Those within 0.3 eV can differ, since a flatter band nearby can outweigh that state.", "The rest of the states lies in shells that aren't named, such as most elements' outer s, or in no orbital, as between the atoms. Most metals' empty p shells aren't projected on, so their neighbours' counts and shares take in part of that weight.", "These states are calculated without spin–orbit coupling, which would split Bi 6p.", "The remaining notes are on the crystal's structure and ground state.", "r²SCAN binds monovalent Cu in oxides too weakly against divalent Cu and the metal, by about 0.1 eV for each Cu atom in our test against measurement. So it makes Cu₂O unstable against CuO and Cu, though the real one is stable.", "r²SCAN puts Cu's and Ag's filled d levels too high, so such a compound's gap is typically 0.8 to 1.5 eV too narrow, and can close.", "With spin–orbit coupling a gap in r²SCAN is usually too narrow, so it needn't be nearer the real one than the gap without."], "caution": "The crystal's structure or ground state is in some doubt; see the notes after the results.", "values": {"filled_shells": {"Bi 6s": {"electrons_per_atom": 1.8, "centre_eV": -9.45, "lower_mark_eV": -11.0, "upper_mark_eV": -1.8}, "Bi 6p": {"electrons_per_atom": 1.3, "centre_eV": -4.91, "lower_mark_eV": -6.3, "upper_mark_eV": -1.7}, "Cu 3d": {"electrons_per_atom": 9.6, "centre_eV": -1.45, "lower_mark_eV": -3.5, "upper_mark_eV": -0.7}, "O 2p": {"electrons_per_atom": 5.1, "centre_eV": -4.07, "lower_mark_eV": -6.6, "upper_mark_eV": -1.2}}, "shares_within_0.3_eV_of_the_valence_band_top_percent": {"O 2p": 48, "Cu 3d": 40, "Bi 6s": 8, "Bi 6p": 1, "the rest": 2}, "shares_within_0.3_eV_of_the_conduction_band_bottom_percent": {"Bi 6p": 83, "O 2p": 5, "Cu 3d": 2, "the rest": 10}, "shares_of_the_highest_filled_state_percent": {"O 2p": 48, "Cu 3d": 41, "Bi 6s": 8, "the rest": 3}, "shares_of_the_lowest_empty_state_percent": {"Bi 6p": 87, "O 2p": 3, "the rest": 10}}, "structure": {"cell": {"a": 3.719, "c": 17.231}, "sites": [["Bi", "3a", 0, 0, 0], ["Cu", "3b", 0, 0, 0.5], ["O", "6c", 0, 0, 0.3955]], "relaxed_in": "r²SCAN", "starting_structure": "a calculated one from the Alexandria database"}, "ground_state": {"method": "r²SCAN", "program": "our DFT code", "energy_above_hull_meV_per_atom": 141, "magnetic_order": "none"}, "notes_on_the_results": {"notes": ["The remaining notes are on the crystal's structure and ground state.", "Another structure of this formula, one from the Materials Project in space group P2_1/m, lies 92 meV per atom below the crystal."]}, "run_times": {"this_property": ["Our DFT code, r²SCAN single point with density of states (4 atoms, 9×9×9 k-mesh, 18×18×18 k-mesh for the density of states): 13 s on 4 vCPUs (AMD EPYC)."]}}